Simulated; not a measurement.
{"formula": "MnCo", "space_group": "Pm-3m", "property": "orbital make-up of the electronic states", "method": {"name": "r²SCAN, with Löwdin's projections of the states", "program": "our DFT code", "known_error": "In our tests on 61 crystals, our DFT code and VASP agreed within 0.05 eV on a centre and 1 point on a share nine times in ten, but another choice of orbitals often changes a share by 10 to 60% of itself, and typically moves a centre by 0.1 eV, or by 0.3 for an early metal's d and 0.7 for a metal's p."}, "notes": ["Our DFT code projects the states on free atoms' orbitals, made orthogonal by Löwdin's method, and our own script averages over energy, so counts and shares are approximate.", "A shell's centre is the mean energy of the middle 80% of its filled states, over all its element's atoms, and its marks are the means around their 10% and 90% points. Its count includes its share of the bonds, so a formally empty shell has one too.", "Energies are from the Fermi level, and states are counted down to −12 eV. A shell may have gaps between its marks, so its centre is a mean and needn't be a level. Weight in a distant band can pull a mark far out, and the centre too.", "Densities of states are of both spins, and are converged to about 5%, except beside narrow peaks and in dips. Those at the Fermi level are averaged over about 0.1 eV, so beside a steep edge they take in its tail.", "The rest of the states lies in shells that aren't named, such as most elements' outer s, or in no orbital, as between the atoms. Most metals' empty p shells aren't projected on, so their neighbours' counts and shares take in part of that weight.", "The remaining notes are on the crystal's structure and ground state.", "r²SCAN puts the magnetic metals Cr, Fe and Co too low in energy beside many of their compounds, so one that has been made can seem unstable, most of all where that element is among its competing phases.", "r²SCAN can give a metal moments that are too large, or that the real one lacks, and can choose the wrong order.", "r²SCAN's large moments on Mn made several metals' volumes over 5% too large in our tests."], "caution": "The crystal's structure or ground state is in some doubt; see the notes after the results.", "structure": {"cell": {"a": 2.841}, "sites": [["Mn", "1a", 0, 0, 0], ["Co", "1b", 0.5, 0.5, 0.5]], "relaxed_in": "r²SCAN", "starting_structure": "a calculated one from the Alexandria database"}, "values": {"filled_shells": {"Mn 3d": {"electrons_per_atom": 5.8, "centre_eV": -2.14, "lower_mark_eV": -4.2, "upper_mark_eV": -0.7}, "Co 3d": {"electrons_per_atom": 7.9, "centre_eV": -1.86, "lower_mark_eV": -3.8, "upper_mark_eV": -0.7}}, "states_at_the_fermi_level_per_eV_per_atom": 0.74, "mean_states_per_eV_per_atom_in_ranges_from_the_fermi_level": {"−1.5 to 0 eV": 2.15, "−0.3 to 0 eV": 0.77, "0 to 0.3 eV": 0.73, "0 to 1.5 eV": 0.32}, "shares_at_the_fermi_level_percent": {"Co 3d": 45, "Mn 3d": 42, "the rest": 12}, "states_at_the_fermi_level_per_eV_per_atom_of_its_element": {"Mn 3d": 0.63, "Co 3d": 0.67}}, "ground_state": {"method": "r²SCAN", "program": "our DFT code", "energy_above_hull_meV_per_atom": 71, "magnetic_order": "ferromagnetic"}, "notes_on_the_results": {"notes": ["Within 1.5 eV of the Fermi level the density of states, per eV and atom and averaged over about 0.1 eV, is highest (3.74) at −0.95 eV. It stays above half of that from −1.58 to −0.73 eV, which reaches beyond those 1.5 eV. Within 1.5 eV of the Fermi level it is lowest (0.15) at +0.60 eV.", "The remaining notes are on the crystal's structure and ground state.", "The crystal's relaxation moved far from the starting structure.", "The crystal's relaxation began in space group P4/mmm with 2 atoms in the primitive cell, and ended within 0.03 Å of the higher symmetry of space group Pm-3m."]}, "run_times": {"this_property": ["Our DFT code, r²SCAN single point with density of states (2 atoms, 12×12×12 k-mesh, 23×23×23 k-mesh for the density of states, spin-polarised): 45 s on 4 vCPUs (Intel Xeon)."]}}